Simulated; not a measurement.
{"formula": "Rb2CrF5", "space_group": "Pnma", "property": "a calculation that gave no result", "of": {"calculation": "magnetocrystalline anisotropy", "settings": {"functional": "r2SCAN", "self-consistent": false}}, "method": {"name": "magnetocrystalline anisotropy, for the crystal as relaxed in r²SCAN+U (U = 1 eV on Cr)", "program": "dft"}, "notes": ["The remaining notes are on the crystal's structure and ground state.", "In our tests on five chlorides and bromides, the gap in r²SCAN with a U was up to 1.5 eV too narrow. We have tested no fluoride, whose gap may be several eV too narrow.", "r²SCAN+U can choose the wrong magnetic order, or give one to a crystal that really has none."], "structure": {"cell": {"a": 7.483, "b": 5.75, "c": 11.996}, "sites": [["Rb", "4c", 0.0103, 0.25, 0.2243], ["Rb", "4c", 0.352, 0.25, 0.9162], ["Cr", "4c", 0.3424, 0.25, 0.5618], ["F", "4a", 0, 0, 0], ["F", "4c", 0.2126, 0.25, 0.4235], ["F", "4c", 0.4863, 0.25, 0.6905], ["F", "8d", 0.1955, 0.0137, 0.6181]], "relaxed_in": "r²SCAN+U (U = 1 eV on Cr)", "starting_structure": "a measured one from the Crystallography Open Database"}, "ground_state": {"method": "r²SCAN+U", "program": "dft", "energy_above_hull_meV_per_atom": 0, "magnetic_order": "antiferromagnetic"}, "notes_on_the_results": {"notes": ["The anisotropy is not settled, since the spins' response to spin–orbit coupling comes out unstable. An unstable response may be the method's fault, or the calculated collinear order may be no minimum."]}, "run_times": {"this_calculation": ["r²SCAN single point with force-theorem magnetic anisotropy, stopped by an error, 3 runs (32 atoms, 16 k-points, spin-polarised): 2.1 to 2.7 min each on 16 vCPUs (AMD EPYC), summing to 7.3 min."]}}